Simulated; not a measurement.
{"formula": "BaSrTi2O6", "space_group": "P4/mmm", "property": "Bader charges", "method": {"name": "r²SCAN, with Bader's analysis of the density", "program": "our DFT code", "known_error": "In our tests on over 100 crystals, our DFT code's and VASP's mean charges of an element differed by 0.01 e in the median, and by about 0.3 e at most, in perchlorates, where our DFT code's match a calculation with all the electrons."}, "notes": ["A Bader charge is not an oxidation state: in a salt it's usually smaller, and in an alloy it also counts how the atoms share the space.", "Our own script averages the atoms' charges, and gives any maximum of the density on a bond between two like atoms of a non-metal or metalloid to those atoms.", "The remaining notes are on the crystal's structure and ground state.", "The gap in r²SCAN is typically 20 to 30% too narrow, by our tests."], "structure": {"cell": {"a": 3.951, "c": 7.899}, "sites": [["Ba", "1a", 0, 0, 0], ["Sr", "1b", 0, 0, 0.5], ["Ti", "2h", 0.5, 0.5, 0.2551], ["O", "1c", 0.5, 0.5, 0], ["O", "1d", 0.5, 0.5, 0.5], ["O", "4i", 0, 0.5, 0.2583]], "relaxed_in": "r²SCAN", "starting_structure": "a calculated one from the Alexandria database"}, "values": {"mean_charges_e": {"Ba": 1.57, "Sr": 1.64, "Ti": 2.33, "O": -1.31}, "mean_basin_volumes_Å3": {"Ba": 20.1, "Sr": 15.5, "Ti": 6.8, "O": 12.3}}, "ground_state": {"method": "r²SCAN", "program": "our DFT code", "energy_above_hull_meV_per_atom": 5, "magnetic_order": "none"}, "run_times": {"this_property": ["Our DFT code, r²SCAN single point with Bader charges (10 atoms, 294 k-points): 8 s on 4 vCPUs (AMD EPYC)."]}}